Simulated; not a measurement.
{"formula": "Ti3NbMn", "space_group": "C2/m", "property": "Bader charges", "method": {"name": "r²SCAN, with Bader's analysis of the density", "program": "our DFT code", "known_error": "In our tests on over 100 crystals, our DFT code's and VASP's mean charges of an element differed by 0.01 e in the median, and by about 0.3 e at most, in perchlorates, where our DFT code's match a calculation with all the electrons."}, "notes": ["Sites are numbered by element in the order of the structure's list, and are given only where an element's atoms differ by 0.05 e or more.", "A Bader charge is not an oxidation state: in a salt it's usually smaller, and in an alloy it also counts how the atoms share the space.", "Our own script averages the atoms' charges, and gives any maximum of the density on a bond between two like atoms of a non-metal or metalloid to those atoms.", "Electrons between the atoms, as in an electride, count as an atom's unless the density has a maximum there.", "The remaining notes are on the crystal's structure and ground state.", "r²SCAN can give a metal moments that are too large, or that the real one lacks, and can choose the wrong order."], "structure": {"cell": {"a": 12.55, "b": 5.382, "c": 5.054, "beta": 107.11}, "sites": [["Ti", "4i", 0.2021, 0, 0.4326], ["Ti", "8j", 0.1402, 0.2532, 0.8776], ["Nb", "4i", 0.4324, 0, 0.6869], ["Mn", "2a", 0, 0, 0], ["Mn", "2c", 0, 0, 0.5]], "relaxed_in": "r²SCAN", "starting_structure": "a calculated one from the Alexandria database"}, "values": {"mean_charges_e": {"Ti": 0.55, "Nb": -0.46, "Mn": -1.19}, "charges_of_unlike_sites_e": {"Ti1": 0.72, "Ti2": 0.47, "Mn1": -1.31, "Mn2": -1.08}, "mean_basin_volumes_Å3": {"Ti": 14.2, "Nb": 21.7, "Mn": 17.3}}, "ground_state": {"method": "r²SCAN", "program": "our DFT code", "energy_above_hull_meV_per_atom": 81, "magnetic_order": "antiferromagnetic"}, "run_times": {"this_property": ["Our DFT code, r²SCAN single point with Bader charges (20 atoms, 288 k-points, spin-polarised): 3.9 min on 16 vCPUs (Intel Xeon)."]}}